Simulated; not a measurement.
{"formula": "La3AgAl", "space_group": "C2/m", "property": "plasma frequency and Fermi velocity", "method": {"name": "r²SCAN", "program": "The DFT code and BoltzTraP2 26.3.1", "known_error": "In our tests on 28 metals, its plasma frequencies missed the measured ones by 13% in the median and were mostly too high, most of all in the magnets Fe and FeSn, at 1.7 and 2.6 times the measured."}, "notes": ["BoltzTraP2 interpolated the bands from 4338 irreducible k-points. The sums over the Fermi surface are at 300 K, without spin–orbit coupling. The plasma frequency is Drude's, unscreened. All electrons are taken to have one mean free path λ, which isn't calculated. Correlations that make electrons heavier are left out.", "These are the figures of the magnetic order that is given, and can change much with that order."], "caution": "The crystal's structure or ground state is in some doubt; see the notes after the results.", "structure": {"cell": {"a": 16.124, "b": 5.37, "c": 6.827, "beta": 97.34}, "sites": [["La", "4i", 0.0253, 0, 0.2686], ["La", "4i", 0.2192, 0, 0.6293], ["La", "4i", 0.3923, 0, 0.0482], ["Ag", "4i", 0.2035, 0, 0.104], ["Al", "4i", 0.4171, 0, 0.523]], "relaxed_in": "r²SCAN", "starting_structure": "a calculated one from the Alexandria database"}, "values": {"plasma_frequency_eV": 2.26, "rms_fermi_velocity_1e5_m_per_s": 2.54, "resistivity_times_mean_free_path_1e-16_ohm_m2": 26.3, "lowest_plasma_frequency_eV": 2.01, "highest_plasma_frequency_eV": 2.44, "resistivity_times_mean_free_path_along_best_axis_1e-16_ohm_m2": 23.6, "resistivity_times_mean_free_path_along_worst_axis_1e-16_ohm_m2": 32.0, "spin_polarisation_of_current_percent": 10}, "ground_state": {"method": "r²SCAN", "program": "dft", "energy_above_hull_meV_per_atom": 36, "magnetic_order": "ferromagnetic", "kind_of_order_is_decided_in_this_method": false}, "notes_on_the_results": {"notes": ["The plasma frequency is 2.44 eV at 13° from a, 2.32 along b and 2.01 at 13° from the normal to the ab plane, with a root mean square of 2.26.", "The resistivity times λ is 23.6 × 10⁻¹⁶ Ω m² at 9° from a, 24.8 along b and 32.0 at 9° from the normal to the ab plane, with a harmonic mean of 26.3.", "The mean plasma frequency is 1.68 eV for the majority spin and 1.52 eV for the minority spin, which add in squares. In these sums the two spins have 0.48 and 0.41 states per eV and atom, with root-mean-square velocities of 2.57 and 2.51 × 10⁵ m/s. With one relaxation time, the current's spin polarisation is 10%, in favour of the majority spin.", "The remaining notes are on the crystal's structure and ground state.", "The magnetic order is undecided, since the lowest states are too close to rank with confidence. DFT often gives a metal weak moments that the real one lacks, so this one's may not be real."]}, "run_times": {"this_property": ["r²SCAN single point with band energies, 16 runs (10 atoms, 288 k-points, spin-polarised): from 68 s (bands at 80 k-points) to 2.5 min (bands at 723 k-points) on 16 vCPUs, summing to 26 min.", "BoltzTraP2, band interpolation and Boltzmann transport, 4 runs (10 atoms): from 4 s (15 bands, 80 irreducible k-points) to 11 s (16 bands, 1,513 irreducible k-points) on 4 vCPUs (AMD EPYC), summing to 23 s.", "BoltzTraP2, band interpolation and Boltzmann transport (10 atoms, 16 bands, 4,338 irreducible k-points): 82 s on 32 vCPUs (AMD EPYC).", "Together these used 7.8 vCPU-hours."]}}